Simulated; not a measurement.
{"formula": "BaGaF5", "space_group": "P2_12_12_1", "property": "point defect", "of": {"defect": "O on F's site", "site": ["F", "4a", 0.0158, 0.8619, 0.002]}, "method": {"name": "r²SCAN supercell at one k-point, searched from several starting structures in PBEsol, relaxed in VASP, given its energies by single points in our DFT code, corrected for its size, and set against HSE06's band edges", "program": "VASP 6.6.1 for the supercells' structures, with our DFT code for their energies, our DFT code for the band edges and the permittivity, and pydefect 0.10.1 for the correction", "known_error": "Twenty-four acceptors' levels were 0.26 eV from measured ones on average, and mostly too deep; formation energies were 0.5 eV off for Schottky and Frenkel pairs, nearly all in halides, and a like calculation of neutral oxygen vacancies was 0.8 eV off. All those tests but the oxygen vacancies' had VASP's energies for the supercells, and not our DFT code's. The cells weren't relaxed again in our DFT code, which would usually change the energies only slightly. A capture's relaxation and emission peak are more sensitive to that."}, "notes": ["The remaining notes are on the crystal's structure and ground state.", "The gap of a halide in r²SCAN is typically 25 to 35% too narrow, by our tests."], "caution": "The crystal's structure or ground state is in some doubt; see the notes after the results.", "values": {"host_band_gap_eV": 8.54, "stable_charges": [3, 2, 1, 0, -1], "transition_levels": [{"charges": "+3/+2", "above_valence_band_eV": 0.13, "below_conduction_band_eV": 8.41}, {"charges": "+2/+1", "above_valence_band_eV": 1.04, "below_conduction_band_eV": 7.5}, {"charges": "+1/0", "above_valence_band_eV": 1.91, "below_conduction_band_eV": 6.63}, {"charges": "0/-1", "above_valence_band_eV": 3.58, "below_conduction_band_eV": 4.96}], "formation_energy_with_fermi_level_at_valence_band_top_eV": {"+3": null, "+2": -1.06, "+1": null, "0": 1.89, "-1": 5.46}, "formation_energy_with_fermi_level_in_mid_gap_eV": 1.2, "growth_for_these_energies": {"favours_the_defect": "most", "chemical_potentials_from_elements_at_0_K_eV": {"O": -1.1, "F": -2.86}, "in_equilibrium_with": ["O₂ gas at 1000 K and 1 bar", "solid BaF₂ from the Materials Project", "solid Ga₂O₃ from the Materials Project"]}, "unpaired_electrons": {"+3": null, "+2": 1, "+1": null, "0": 1, "-1": 0}, "capture_of_a_carrier": {"charge_before": 0, "captures": "electron", "zero_phonon_line_eV": 4.96, "relaxation_energy_eV": 2.0, "mean_phonon_energy_meV": 44, "huang_rhys_factor": null, "classical_barrier_to_nonradiative_capture_eV": null, "emission_peak_if_radiative_eV": 2.97, "emission_width_at_300_K_eV": 0.84}}, "structure": {"cell": {"a": 4.93, "b": 5.679, "c": 13.933}, "sites": [["Ba", "4a", 0.2243, 0.1561, 0.1586], ["Ga", "4a", 0.1802, 0.1428, 0.4152], ["F", "4a", 0.0158, 0.8619, 0.002], ["F", "4a", 0.0356, 0.8945, 0.4846], ["F", "4a", 0.1189, 0.648, 0.1701], ["F", "4a", 0.1612, 0.0731, 0.8295], ["F", "4a", 0.1905, 0.6018, 0.8447]], "relaxed_in": "r²SCAN", "starting_structure": "a measured one from the Crystallography Open Database"}, "ground_state": {"method": "r²SCAN", "program": "our DFT code", "energy_above_hull_meV_per_atom": 0, "magnetic_order": "none"}, "notes_on_the_results": {"notes": ["Charges from +3 to −1 were calculated, in a supercell of 112 atoms whose images lie 11.4 Å apart. There, at one mean-value k-point, away from Γ, VASP relaxed 21 defect structures with PBEsol, and then, with r²SCAN, the best at each charge that the defect held. A relaxation stops, often at its first step in the second functional, once it is predicted to gain under 4 meV more in the first or 8 meV in the second, and that gain is counted. One that runs out of steps may have up to 50 meV left. The size correction (after Kumagai and Oba) uses a static permittivity of 8.8 to 9.1 by axis. Of three sites it is on the one that is lowest at a charge of −1, by 0.91 and 1.07 eV in PBEsol. Its other charges were started only there, and on another site its levels may differ. Of the five sites that F has, only three were calculated.", "Aligned by the mean electrostatic potential, HSE06's valence-band top lies 1.07 eV below r²SCAN's, and its conduction-band bottom 0.39 eV above r²SCAN's, whose gap is 7.08 eV with the supercell's settings. Unless it is said below, a deep level stays put while those edges move, so its depth changes by that edge's shift.", "The formation energies and levels are from single points in our DFT code with r²SCAN, at the same k-point, on the structures that VASP relaxed: the perfect cell's and the defect's at charges of +3, +2, +1, 0 and −1. The elements' energies are our DFT code's too, as the chemical potentials are. The structures, the spins, the orbitals that decide which states count and the relaxation that follows a capture are VASP's. So are r²SCAN's own gap and band edges above, and the energy by which the perfect crystal traps a carrier, which therefore compares only roughly with the energies here.", "At a charge of −1, it has 2 Ga at 1.82 Å, where F had 2 Ga at 1.93 to 1.95 Å. At a charge of 0, with one unpaired electron and 86% of the atoms' spin on one O, it has 2 Ga at 1.95 Å, where F had 2 Ga at 1.93 to 1.95 Å. At a charge of +1, it has 1 F at 1.48 Å and 2 Ga at 2.04 to 2.07 Å, where F had 2 Ga at 1.93 to 1.95 Å, and lies 0.5 Å off the site, and one F atom has moved 1.2 Å towards the defect's site. At a charge of +2, with one unpaired electron and 65% of the atoms' spin on one O, it has 1 F at 1.38 Å and 1 Ga at 2.05 Å, where F had 2 Ga at 1.93 to 1.95 Å (of which 1 Ga is now 3.49 Å away), and lies 1.8 Å off the site, and one F atom has moved 1.8 Å towards the defect's site. At a charge of +3, it has 1 F at 1.39 Å and 1 Ga at 1.98 Å, where F had 2 Ga at 1.93 to 1.95 Å (of which 1 Ga is now 3.36 Å away), and lies 1.6 Å off the site, and one F atom has moved 1.7 Å towards the defect's site.", "At a charge of 0 the defect can capture an electron from the conduction-band bottom, which frees 4.96 eV. The atoms then move, by 4.1 amu^½ Å in mass-weighted distance, and give 2.00 eV to phonons, so the emission peaks at 2.97 eV. Of that relaxation, 0.53 eV is the correction for the cell's size, mostly for the ions' polarisation beyond it. The motion and its forces are only those within the cell. By the forces that set off that motion, the phonons' mean energy is 44 meV. That makes the band 0.69 eV wide at half its height in the cold, and 0.84 eV at 300 K. The classical barrier to capture and the Huang–Rhys factor are too sensitive to the small forces that were left on the initial structure to be given. Any error in HSE06's gap passes into these energies. Stiff modes rule the phonons' mean energy, so a Huang–Rhys factor made from it would be a lower bound. The electron is taken from its band's edge, though by this method it first traps itself in this crystal, by 1.27 eV, which would lower the zero-phonon line by as much. In our tests in GaN, this method's emission peaks were 0.15 to 0.9 eV too low.", "The spin isn't settled, since with two unpaired electrons the charge of +1 lies only about 0.12 eV higher than with none. That near the valence-band top, and at so high a charge, (+3/+2) may not lie in the gap at all, given the error of the correction for the cell's size.", "F₂ and O₂ are taken as no richer than at 1000 K and 1 bar, and all else is at 0 K. With the Fermi level near enough to the valence-band top, or less than 3.07 eV below the conduction-band bottom, its energy is below zero, so it would form until it had pushed the Fermi level back.", "The level (+3/+2) lies inside r²SCAN's own valence band, and would leave the gap if it moved with that edge to HSE06's. The level (+2/+1) lies inside r²SCAN's own valence band, and would leave the gap if it moved with that edge to HSE06's. By this method, the last hole at a charge of +3, +2 and +1 is bound hardly more deeply, if at all, than one that traps itself in the perfect crystal, which gains 1.90 eV with its self-interaction avoided. So it may belong or pass to the host, and those charges may not be stable. Each charge's spin was chosen at a k-point that splits degenerate levels, and in PBEsol unless another came close there, so a higher one may be the true one. Only the nearest neighbours are listed, so longer bonds may be left out. HSE06 often makes so wide a gap too narrow, by a few tenths of an eV or, in the widest, by over 2 eV, so levels may lie further from one edge or both than is given, and one just inside the true gap may be missed. The edges' error also passes into the formation energies of charged states, and of those with a shallow or localised carrier.", "With two or more holes, this defect may have a lower structure than the search found, since the atoms around it can then bond or move in more ways than were tried. So the values that this is likeliest to change aren't given, and the others are for the structures that were found.", "The remaining notes are on the crystal's structure and ground state.", "Learned potentials relaxed some other structures of this formula and put them higher, and DFT didn't calculate them, so one may still be lower."]}, "run_times": {"this_property": ["Our DFT code, r²SCAN single point (28 atoms, 24 k-points): 24 s on 4 vCPUs (AMD EPYC).", "Our DFT code, HSE06 single point with band energies (28 atoms, 18 k-points, bands at 1 k-point): 2.1 min on 16 vCPUs (AMD EPYC).", "Our DFT code, r²SCAN single point with band energies (28 atoms, 64 k-points, bands at 4 k-points): 36 s on 4 vCPUs (AMD EPYC).", "Our DFT code, r²SCAN DFPT Γ-point phonons, permittivity and Born charges with their ground state (28 atoms, 24 k-points, further k-points of its own for the field's response): 1.9 min on 16 vCPUs (AMD EPYC).", "pydefect, finite-size charge corrections, 25 runs: 2 to 3 s each on 4 vCPUs, summing to 64 s.", "Our DFT code, r²SCAN single point, 6 runs (112 atoms, 1 k-point): from 49 s (charged cell) to 3.7 min (spin-polarised) on 4 vCPUs (Intel Xeon), summing to 11 min.", "Its runs, timed or not, include those on the perfect crystal, and any on an element, but not those behind its hull of competing phases."]}}